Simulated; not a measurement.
{"series": "V on Ge in SiGe", "what_changes": "the dopant's concentration, and with it the shape of its ordered array", "about": "These values are gathered from the members' own records, and the series may have further members that aren't given here. A pair of members is compared in the methods that have both. The methods disagree on it if two put it in opposite orders, each by more than any stated margin, and it's otherwise too close to tell if one is within that margin. Signs are counted likewise. A percentage is null where the mean size is within the margin. Agreement between methods doesn't show that they're right.", "quantities": [{"quantity": "free electrons for each dopant, with holes negative", "methods_and_checks": ["Plane-wave PAW calculations in VASP 6.6.1 (our patched build) of ordered supercells with the undoped lattice, on r²SCAN's structures (with rVV10 in a layered host), with no spin–orbit coupling. Our own script unfolds their bands onto the host's."], "members": [{"member": "1.56% of the Ge sites (3.7×10²⁰ cm⁻³)", "note": "In r²SCAN, TASK and LAK it has a moment.", "r²SCAN": -1.0, "TASK": -1.0, "LAK": -1.0}, {"member": "3.12% of the Ge sites (7.3×10²⁰ cm⁻³)", "note": "In HSE06, r²SCAN, TASK and LAK it has a moment. In TASK a band edge isn't well defined. In LAK it mixes so much with the band that its mass is rough.", "HSE06": -1.0, "r²SCAN": -1.0, "TASK": -1.0, "LAK": -1.0}, {"member": "6.25% of the Ge sites (1.5×10²¹ cm⁻³)", "note": "In HSE06, r²SCAN, TASK and LAK it has a moment. In HSE06 its carriers are neither clearly free nor clearly bound. In HSE06, r²SCAN, TASK and LAK a band edge isn't well defined.", "r²SCAN": -1.0, "TASK": -1.0, "LAK": -1.0}], "agreement": {"margin": 0.15, "all methods": {"on_each_member's_sign": {"agree": 3, "disagree": 0}, "on_each_pair's_order": {"agree": 0, "disagree": 0, "too_close_to_tell": 3}}, "TASK against r²SCAN": {"on_each_member's_sign": {"agree": 3, "disagree": 0}, "on_each_pair's_order": {"agree": 0, "disagree": 0, "too_close_to_tell": 3}, "mean_difference": 0.0, "mean_absolute_difference_as_percent_of_the_mean_size": 0.0, "mean_absolute_difference_in_changes_between_members_as_percent_of_their_mean_size": null}, "LAK against r²SCAN": {"on_each_member's_sign": {"agree": 3, "disagree": 0}, "on_each_pair's_order": {"agree": 0, "disagree": 0, "too_close_to_tell": 3}, "mean_difference": 0.0, "mean_absolute_difference_as_percent_of_the_mean_size": 0.0, "mean_absolute_difference_in_changes_between_members_as_percent_of_their_mean_size": null}}}, {"quantity": "the change in the gap between the host's band edges, at the undoped lattice, in eV", "methods_and_checks": ["Plane-wave PAW calculations in VASP 6.6.1 (our patched build) of ordered supercells with the undoped lattice, on r²SCAN's structures (with rVV10 in a layered host), with no spin–orbit coupling. Our own script unfolds their bands onto the host's. None of these functionals has the carriers' dynamical screening, which narrows a real doped crystal's gap, and only the hybrid has part of their exchange. The gap's narrowing by carriers missed our check: for Si in β-Ga₂O₃ and Zn in GaAs, HSE06 gave only about 12% of that inferred from measurements, and the meta-GGAs about 5%. For 11 isovalent dopants in tetrahedral hosts and In₂O₃, HSE06's change of gap, with the lattice free, always had the measured sign, and a median error of 0.02 eV, or 18% (15 to 34% in the meta-GGAs). It missed our check on the differences between one host's dopants. The array's shape matters. For 147 dopants in two shapes of cell, scaled to one concentration, r²SCAN's change of gap differed by a median of 0.012 eV (28% of it), and for one in ten by over 0.04 eV, or more than its own size. The edges are the host's own, at Γ and at 0.83 of the way from Γ to X, and each is the mean of any states that the dopant splits, at one k-point of the cell. Its own states, a split-off one or another valley may lie further into the gap."], "members": [{"member": "1.56% of the Ge sites (3.7×10²⁰ cm⁻³)", "note": "In r²SCAN, TASK and LAK it has a moment.", "r²SCAN": 0.062, "TASK": 0.056, "LAK": 0.046}, {"member": "3.12% of the Ge sites (7.3×10²⁰ cm⁻³)", "note": "In HSE06, r²SCAN, TASK and LAK it has a moment. In TASK a band edge isn't well defined. In LAK it mixes so much with the band that its mass is rough.", "HSE06": 0.085, "r²SCAN": 0.137, "LAK": 0.107}, {"member": "6.25% of the Ge sites (1.5×10²¹ cm⁻³)", "note": "In HSE06, r²SCAN, TASK and LAK it has a moment. In HSE06 its carriers are neither clearly free nor clearly bound. In HSE06, r²SCAN, TASK and LAK a band edge isn't well defined."}], "agreement": {"margin": 0.01, "all methods": {"on_each_member's_sign": {"agree": 2, "disagree": 0}, "on_each_pair's_order": {"agree": 1, "disagree": 0}}, "LAK against r²SCAN": {"on_each_member's_sign": {"agree": 2, "disagree": 0}, "on_each_pair's_order": {"agree": 1, "disagree": 0}, "mean_difference": -0.023, "mean_absolute_difference_as_percent_of_the_mean_size": 23.1, "mean_absolute_difference_in_changes_between_members_as_percent_of_their_mean_size": 18.7}}}, {"quantity": "the change in the gap once the lattice is free, in eV", "methods_and_checks": ["Plane-wave PAW calculations in VASP 6.6.1 (our patched build) of ordered supercells with the undoped lattice, on r²SCAN's structures (with rVV10 in a layered host), with no spin–orbit coupling. Our own script unfolds their bands onto the host's. None of these functionals has the carriers' dynamical screening, which narrows a real doped crystal's gap, and only the hybrid has part of their exchange. The gap's narrowing by carriers missed our check: for Si in β-Ga₂O₃ and Zn in GaAs, HSE06 gave only about 12% of that inferred from measurements, and the meta-GGAs about 5%. For 11 isovalent dopants in tetrahedral hosts and In₂O₃, HSE06's change of gap, with the lattice free, always had the measured sign, and a median error of 0.02 eV, or 18% (15 to 34% in the meta-GGAs). It missed our check on the differences between one host's dopants. The array's shape matters. For 147 dopants in two shapes of cell, scaled to one concentration, r²SCAN's change of gap differed by a median of 0.012 eV (28% of it), and for one in ten by over 0.04 eV, or more than its own size. The edges are the host's own, at Γ and at 0.83 of the way from Γ to X, and each is the mean of any states that the dopant splits, at one k-point of the cell. Its own states, a split-off one or another valley may lie further into the gap. To that is added the undoped host's change of gap, in r²SCAN, under the strain that would free the doped cell."], "members": [{"member": "1.56% of the Ge sites (3.7×10²⁰ cm⁻³)", "note": "In r²SCAN, TASK and LAK it has a moment.", "r²SCAN": 0.064, "TASK": 0.058, "LAK": 0.049}, {"member": "3.12% of the Ge sites (7.3×10²⁰ cm⁻³)", "note": "In HSE06, r²SCAN, TASK and LAK it has a moment. In TASK a band edge isn't well defined. In LAK it mixes so much with the band that its mass is rough.", "HSE06": 0.09, "r²SCAN": 0.143, "LAK": 0.112}, {"member": "6.25% of the Ge sites (1.5×10²¹ cm⁻³)", "note": "In HSE06, r²SCAN, TASK and LAK it has a moment. In HSE06 its carriers are neither clearly free nor clearly bound. In HSE06, r²SCAN, TASK and LAK a band edge isn't well defined."}], "agreement": {"margin": 0.01, "all methods": {"on_each_member's_sign": {"agree": 2, "disagree": 0}, "on_each_pair's_order": {"agree": 1, "disagree": 0}}, "LAK against r²SCAN": {"on_each_member's_sign": {"agree": 2, "disagree": 0}, "on_each_pair's_order": {"agree": 1, "disagree": 0}, "mean_difference": -0.023, "mean_absolute_difference_as_percent_of_the_mean_size": 22.2, "mean_absolute_difference_in_changes_between_members_as_percent_of_their_mean_size": 20.3}}}, {"quantity": "the Fermi level's depth into the valence band, in eV", "methods_and_checks": ["Plane-wave PAW calculations in VASP 6.6.1 (our patched build) of ordered supercells with the undoped lattice, on r²SCAN's structures (with rVV10 in a layered host), with no spin–orbit coupling. Our own script unfolds their bands onto the host's. The rise of the absorption edge, or of the Fermi level over the valence edge, missed our check: for 10 donors in oxides and GaN, HSE06's was always above the measured one, by a median of 0.24 eV, or 82%, and the meta-GGAs' by 0.23 to 0.29 eV. It had the right order in 39 of the 41 pairs of one lab's samples that differ by over 0.05 eV. Between two shapes of cell, for 120 donors and acceptors in r²SCAN, the dopant's effect on the Fermi level differed by a median of 0.006 eV (2% of its depth), and for one in ten by over 0.04 eV (9%). Its effect on the mass differed by under 4% of the mass for nine in ten."], "members": [{"member": "1.56% of the Ge sites (3.7×10²⁰ cm⁻³)", "note": "In r²SCAN, TASK and LAK it has a moment.", "r²SCAN": 0.145, "TASK": 0.155, "LAK": 0.142}, {"member": "3.12% of the Ge sites (7.3×10²⁰ cm⁻³)", "note": "In HSE06, r²SCAN, TASK and LAK it has a moment. In TASK a band edge isn't well defined. In LAK it mixes so much with the band that its mass is rough.", "HSE06": 0.186, "LAK": 0.184}]}, {"quantity": "the holes' optical mass, in free electron masses", "methods_and_checks": ["Plane-wave PAW calculations in VASP 6.6.1 (our patched build) of ordered supercells with the undoped lattice, on r²SCAN's structures (with rVV10 in a layered host), with no spin–orbit coupling. Our own script unfolds their bands onto the host's. The masses missed our check against measured plasma energies: for 10 pairs of host and dopant, HSE06's median error was 32%, and the meta-GGAs' 19 to 34%. In HSE06, Mo in In₂O₃ got no mass, and counts as a miss. P in Ge was within 1%, Sn in In₂O₃ about 10% too light, C in GaAs 45% too heavy, and Nb in SrTiO₃ 65% too light. Two labs' masses for Al in ZnO themselves differ by a factor of 1.8. Between two shapes of cell, for 120 donors and acceptors in r²SCAN, the dopant's effect on the Fermi level differed by a median of 0.006 eV (2% of its depth), and for one in ten by over 0.04 eV (9%). Its effect on the mass differed by under 4% of the mass for nine in ten."], "members": [{"member": "1.56% of the Ge sites (3.7×10²⁰ cm⁻³)", "note": "In r²SCAN, TASK and LAK it has a moment.", "r²SCAN": 0.372, "TASK": 0.355, "LAK": 0.394}, {"member": "3.12% of the Ge sites (7.3×10²⁰ cm⁻³)", "note": "In HSE06, r²SCAN, TASK and LAK it has a moment. In TASK a band edge isn't well defined. In LAK it mixes so much with the band that its mass is rough.", "HSE06": 0.43, "LAK": 0.474}]}, {"quantity": "the holes' optical mass over that of the undoped host's rigid bands with as many, less one, in %", "methods_and_checks": ["Plane-wave PAW calculations in VASP 6.6.1 (our patched build) of ordered supercells with the undoped lattice, on r²SCAN's structures (with rVV10 in a layered host), with no spin–orbit coupling. Our own script unfolds their bands onto the host's. Between two shapes of cell, for 120 donors and acceptors in r²SCAN, the dopant's effect on the Fermi level differed by a median of 0.006 eV (2% of its depth), and for one in ten by over 0.04 eV (9%). Its effect on the mass differed by under 4% of the mass for nine in ten."], "members": [{"member": "1.56% of the Ge sites (3.7×10²⁰ cm⁻³)", "note": "In r²SCAN, TASK and LAK it has a moment.", "r²SCAN": 28.0, "TASK": 33.0, "LAK": 28.0}, {"member": "3.12% of the Ge sites (7.3×10²⁰ cm⁻³)", "note": "In HSE06, r²SCAN, TASK and LAK it has a moment. In TASK a band edge isn't well defined. In LAK it mixes so much with the band that its mass is rough.", "HSE06": 35.0, "LAK": 44.0}]}, {"quantity": "the lattice's mean linear strain over the dopants' density, in Å³", "methods_and_checks": ["r²SCAN in VASP 6.6.1 (our patched build): the stress of an ordered supercell, relaxed at the undoped lattice, over the host's stiffness. Against measured lattices, for 17 dopants in Si, Ge, diamond, GaAs, GaSb and two oxides, the median error in the strain over the dopants' density was 0.25 Å³, or 9%, with every sign right, which passed our check. In those oxides, Nb's in SrTiO₃ was 1% too large, and Sn's in In₂O₃ 37% too small. It has no layered host."], "members": [{"member": "1.56% of the Ge sites (3.7×10²⁰ cm⁻³)", "note": "In r²SCAN, TASK and LAK it has a moment.", "r²SCAN": 1.6}, {"member": "3.12% of the Ge sites (7.3×10²⁰ cm⁻³)", "note": "In HSE06, r²SCAN, TASK and LAK it has a moment. In TASK a band edge isn't well defined. In LAK it mixes so much with the band that its mass is rough.", "r²SCAN": 1.66}, {"member": "6.25% of the Ge sites (1.5×10²¹ cm⁻³)", "note": "In HSE06, r²SCAN, TASK and LAK it has a moment. In HSE06 its carriers are neither clearly free nor clearly bound. In HSE06, r²SCAN, TASK and LAK a band edge isn't well defined.", "r²SCAN": 1.71}]}]}